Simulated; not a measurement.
{"formula": "Sr3SF3", "space_group": "R-3", "property": "infrared spectrum", "method": {"name": "r²SCAN, from the harmonic vibrations at Γ and the Born charges", "program": "dft", "known_error": "In our tests of r²SCAN on 200 measured infrared and Raman lines of 41 crystals, half of the frequencies were within 1.6% and nine in ten within 7%, soft ones worst, but no intensity was compared with a measurement."}, "notes": ["By symmetry, the optical modes are 7Ag + 7Eg, seen in Raman spectra alone; and 6Au + 6Eu, seen in infrared spectra alone.", "Only a few kinds of bond are examined in naming a mode's motion, so it may also stretch others.", "The lines are at their harmonic, transverse frequencies. Stability away from Γ wasn't calculated. Intensities are areas, averaged over directions and for a mole of the formula as it's written. A relative one has the largest as 100, and is null where symmetry forbids the line. Brackets give the direction of the field that is absorbed. Only the main shares of the kinetic energy are given.", "The remaining notes are on the crystal's structure and ground state.", "The gap in r²SCAN is typically 20 to 30% too narrow, by our tests."], "structure": {"cell": {"a": 7.192, "c": 20.649}, "sites": [["Sr", "18f", -0.0002, 0.3307, 0.4142], ["S", "6c", 0, 0, 0.1666], ["F", "18f", -0.0006, 0.3344, 0.6268]], "relaxed_in": "r²SCAN", "starting_structure": "a calculated one from the Alexandria database"}, "values": {"infrared_active_lines": 12, "strongest_line_cm-1": 194, "its_intensity_km_per_mol": 845, "total_intensity_km_per_mol": 2079, "highest_polar_longitudinal_frequency_cm-1": 339, "lines": [{"frequency_cm-1": 86, "symmetry": "Eg", "relative_intensity": null, "raman_active": true, "kinetic_energy": "Sr 96%"}, {"frequency_cm-1": 107, "symmetry": "Eg", "relative_intensity": null, "raman_active": true, "kinetic_energy": "Sr 94%"}, {"frequency_cm-1": 110, "symmetry": "Eu (⊥ c)", "relative_intensity": 1, "raman_active": false, "kinetic_energy": "Sr 94%"}, {"frequency_cm-1": 117, "symmetry": "Au (∥ c)", "relative_intensity": 2, "raman_active": false, "kinetic_energy": "Sr 91%"}, {"frequency_cm-1": 120, "symmetry": "Ag", "relative_intensity": null, "raman_active": true, "kinetic_energy": "Sr 89%"}, {"frequency_cm-1": 136, "symmetry": "Ag", "relative_intensity": null, "raman_active": true, "kinetic_energy": "Sr 93%"}, {"frequency_cm-1": 149, "symmetry": "Au (∥ c)", "relative_intensity": 0, "raman_active": false, "kinetic_energy": "Sr 91%"}, {"frequency_cm-1": 149, "symmetry": "Eu (⊥ c)", "relative_intensity": 5, "raman_active": false, "kinetic_energy": "Sr 89%"}, {"frequency_cm-1": 151, "symmetry": "Eg", "relative_intensity": null, "raman_active": true, "kinetic_energy": "Sr 84%"}, {"frequency_cm-1": 168, "symmetry": "Ag", "relative_intensity": null, "raman_active": true, "kinetic_energy": "F 74%, Sr 20%", "motion": "stretches Sr–F"}, {"frequency_cm-1": 178, "symmetry": "Au (∥ c)", "relative_intensity": 0, "raman_active": false, "kinetic_energy": "F 81%, Sr 17%", "motion": "stretches Sr–F"}, {"frequency_cm-1": 187, "symmetry": "Ag", "relative_intensity": null, "raman_active": true, "kinetic_energy": "Sr 89%"}, {"frequency_cm-1": 194, "symmetry": "Eg", "relative_intensity": null, "raman_active": true, "kinetic_energy": "F 72%, S 20%", "motion": "stretches Sr–F"}, {"frequency_cm-1": 194, "symmetry": "Eu (⊥ c)", "relative_intensity": 100, "raman_active": false, "kinetic_energy": "F 64%, S 20%, Sr 17%", "motion": "stretches Sr–F"}, {"frequency_cm-1": 199, "symmetry": "Eu (⊥ c)", "relative_intensity": 37, "raman_active": false, "kinetic_energy": "F 63%, S 25%", "motion": "stretches Sr–F"}, {"frequency_cm-1": 212, "symmetry": "Ag", "relative_intensity": null, "raman_active": true, "kinetic_energy": "S 74%, F 21%"}, {"frequency_cm-1": 215, "symmetry": "Au (∥ c)", "relative_intensity": 59, "raman_active": false, "kinetic_energy": "S 47%, F 29%, Sr 24%"}, {"frequency_cm-1": 215, "symmetry": "Eu (⊥ c)", "relative_intensity": 10, "raman_active": false, "kinetic_energy": "F 49%, S 40%"}, {"frequency_cm-1": 223, "symmetry": "Eg", "relative_intensity": null, "raman_active": true, "kinetic_energy": "S 55%, F 34%"}, {"frequency_cm-1": 233, "symmetry": "Eg", "relative_intensity": null, "raman_active": true, "kinetic_energy": "F 92%", "motion": "stretches Sr–F"}, {"frequency_cm-1": 238, "symmetry": "Au (∥ c)", "relative_intensity": 16, "raman_active": false, "kinetic_energy": "F 97%", "motion": "stretches Sr–F"}, {"frequency_cm-1": 259, "symmetry": "Ag", "relative_intensity": null, "raman_active": true, "kinetic_energy": "F 86%", "motion": "stretches Sr–F"}, {"frequency_cm-1": 272, "symmetry": "Ag", "relative_intensity": null, "raman_active": true, "kinetic_energy": "F 98%", "motion": "stretches Sr–F"}, {"frequency_cm-1": 272, "symmetry": "Au (∥ c)", "relative_intensity": 14, "raman_active": false, "kinetic_energy": "F 60%, S 39%", "motion": "stretches Sr–F"}, {"frequency_cm-1": 274, "symmetry": "Eu (⊥ c)", "relative_intensity": 3, "raman_active": false, "kinetic_energy": "F 95%", "motion": "stretches Sr–F"}, {"frequency_cm-1": 284, "symmetry": "Eg", "relative_intensity": null, "raman_active": true, "kinetic_energy": "F 84%", "motion": "stretches Sr–F"}]}, "ground_state": {"method": "r²SCAN", "program": "dft", "energy_above_hull_meV_per_atom": 60, "magnetic_order": "none"}, "notes_on_the_results": {"notes": ["The Born charges, as means over directions and each element's atoms, are 2.25 for Sr, −2.12 for S and −1.54 for F. A line's dipole needn't follow from the mean Born charges, since their principal values run from −2.48 to −1.42 for S and from −1.96 to −1.23 for F."]}, "run_times": {"this_property": ["r²SCAN DFPT Γ-point phonons, permittivity and Born charges with their ground state (14 atoms, 98 k-points, further k-points of its own for the field's response): 1.7 min on 16 vCPUs (Intel Xeon)."]}}